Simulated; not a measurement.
{"formula": "Cd2SeS", "space_group": "P3m1", "property": "band gap under pressure", "method": {"name": "r²SCAN+rVV10, from cells of slightly less and more volume with the shape and atoms relaxed, at 0 K", "program": "dft", "known_error": "In our tests of r²SCAN on nine mostly stiff crystals without moments, the gap's dE/d ln V was on average 1.0 eV from the measured one and its dE/dP 7 meV per GPa, though a soft crystal's error per GPa can be many times that."}, "notes": ["The remaining notes are on the crystal's structure and ground state.", "The gap in r²SCAN+rVV10 is typically 20 to 30% too narrow, by our tests."], "values": {"gap_slope_with_pressure_meV_per_GPa": 36.7, "gap_slope_with_log_volume_eV": -2.12, "least_direct_gap_slope_with_log_volume_eV": -2.12, "hydrostatic_bulk_modulus_GPa": 57.9}, "structure": {"cell": {"a": 4.228, "c": 6.894}, "sites": [["Cd", "1a", 0, 0, 0], ["Cd", "1b", "1/3", "2/3", 0.4784], ["Se", "1a", 0, 0, 0.6159], ["S", "1b", "1/3", "2/3", 0.1107]], "relaxed_in": "r²SCAN+rVV10", "starting_structure": "a calculated one from the Materials Project"}, "ground_state": {"method": "r²SCAN+rVV10", "program": "dft", "energy_above_hull_meV_per_atom": 7, "band_gap_eV": 1.19, "magnetic_order": "none"}, "notes_on_the_results": {"notes": ["With 2% less and more volume (steps of 0.02 in ln V), and the shape and atoms relaxed, the pressure changes by +1.21 and −1.11 GPa, which is a bulk modulus of 57.9 GPa. Each 1% of volume changes a by 0.34% and c by 0.32%.", "The r²SCAN+rVV10 gap changes by +42 meV when squeezed and by −43 meV when stretched, so dE/d ln V is −2.12 eV and dE/dP is 36.7 meV per GPa.", "The gap stays direct, so the least direct gap has nearly the same slope."]}, "run_times": {"this_property": ["r²SCAN+rVV10 relaxation in a fixed cell, 5 runs (4 atoms, 450 k-points): from 18 s (2 steps) to 38 s (5 steps) on 4 vCPUs (AMD EPYC), summing to 2.4 min.", "r²SCAN+rVV10 single point with band energies, 3 runs (4 atoms, bands at 46 k-points): from 7 s to 11 s (both of those: 144 k-points) on 4 vCPUs (AMD EPYC), summing to 25 s.", "Together these used 11 vCPU-minutes."]}}